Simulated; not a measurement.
{"formula": "CdS", "space_group": "F-43m", "property": "surface energy and band edges", "of": {"face": "(1 0 0)", "termination": "half a plane of Cd, with S at 1.47 Å beneath it as cut"}, "method": {"name": "r²SCAN on a slab, with HSE06 for the band edges that are marked so", "program": "dft", "known_error": "In our tests on ten faces, ionisation energies were on average 0.4 eV off in HSE06 and 0.8 in r²SCAN, and up to 1.1 and 1.7 too low (MgO), and seven faces' affinities 0.3 and 0.4 eV off on average, and up to 0.9 and 1.2; the surface energy is untested."}, "notes": ["The cut leaves half of one plane on each side, and a face that ends in a whole plane can have very different values.", "The cut breaks 11.6 Cd–S (2.55 Å) bonds per nm², for the two new faces together.", "The slab is bare and stoichiometric. A learned potential (PET-OMat) chose its cut and starting positions, from which r²SCAN relaxed it, with its middle held. A reconstruction may have been missed.", "The remaining notes are on the crystal's structure and ground state.", "The gap in r²SCAN is typically 20 to 30% too narrow, by our tests."], "caution": "Some of these results are doubtful; see the notes after them.", "values": {"surface_energy_J_per_m2": 0.62, "ionisation_energy_eV": 5.83, "electron_affinity_eV": 4.29, "ionisation_energy_hse06_eV": 6.18, "electron_affinity_hse06_eV": 4.07, "gap_at_face_eV": 1.54, "tensile_surface_stress_averaged_over_directions_N_per_m": -0.2, "outer_atoms_move_out_from_slab_middle_A": {"Cd": -1.17}}, "measured": ["Measured on CdS (P63mc): electron affinity 4.5 eV (n-type).", "Measured on CdS (P63mc): electron affinity 4.5 eV (approximate value).", "Measured on CdS (P63mc): ionisation energy 7.26 eV (photoemission).", "Measured on CdS (phase not stated): ionisation energy 7.26 eV (photothreshold).", "Measured on CdS (P63mc): ionisation energy 7.21 eV."], "structure": {"cell": {"a": 5.878}, "sites": [["Cd", "4a", 0, 0, 0], ["S", "4c", 0.25, 0.25, 0.25]], "relaxed_in": "r²SCAN", "starting_structure": "a measured one from the Crystallography Open Database", "slab": {"atoms": 28, "thickness_A": 20.6, "surface_cell": {"a": 5.88, "b": 5.88, "gamma": 90.0}}}, "ground_state": {"method": "r²SCAN", "program": "dft", "energy_above_hull_meV_per_atom": 0, "magnetic_order": "none"}, "notes_on_the_results": {"notes": ["Relaxing moves Cd atoms by up to 1.2 Å, so the values are of a face that has rearranged, and may no longer end as it was cut."]}, "run_times": {"this_property": ["The learned potential PET-OMat, first guess at the structure, which DFT may not use (2 atoms): 10 s on 4 vCPUs (AMD EPYC).", "The learned potential PET-OMat, screening and relaxations of candidate slabs, 4 runs (at most 128 atoms): from 25 s (1 face) to 94 s (7 faces) on 16 vCPUs, summing to 3.6 min.", "r²SCAN relaxation in a fixed cell (16 atoms, 12 k-points, cell with vacuum, 3 steps): 77 s on 4 vCPUs (AMD EPYC).", "r²SCAN relaxation in a fixed cell, 3 runs (cell with vacuum, 3 steps): from 19 s (22 atoms, 12 k-points) to 67 s (20 atoms, 9 k-points) on 16 vCPUs, summing to 2.2 min.", "r²SCAN single point, 11 runs: from 3 s (2 atoms, 270 k-points) to 71 s (28 atoms, 16 k-points, cell with vacuum) on 4 vCPUs, summing to 4.5 min.", "r²SCAN single point, 9 runs: from 11 s (2 atoms, 3,822 k-points) to 17 min (72 atoms, 42 k-points, cell with vacuum) on 16 vCPUs, summing to 34 min.", "r²SCAN single point with band energies, 2 runs (cell with vacuum): 89 s (22 atoms, 20 k-points, bands at 33 k-points) and 94 s (28 atoms, 16 k-points, bands at 28 k-points) on 16 vCPUs (Intel Xeon).", "r²SCAN single point with band energies, 2 runs (2 atoms, bands at 1 k-point): 1 s (6×6×6 k-mesh) and 3 s (5×5×5 k-mesh) on 4 vCPUs (AMD EPYC).", "HSE06 single point, 3 runs: from 4 s (2 atoms, 6×6×6 k-mesh) to 2.0 min (16 atoms, 9 k-points, cell with vacuum) on 16 vCPUs, summing to 3.8 min.", "Together these used 13 vCPU-hours.", "These runs were for 5 cuts of its faces together."]}}